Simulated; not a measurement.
{"series": "In on Ga's site in different crystals", "what_changes": "the host, in order of its band gap", "about": "These values are gathered from the members' own records, and the series may have further members that aren't given here. A pair of members is compared in the methods that have both. The methods disagree on it if two put it in opposite orders, each by more than any stated margin, and it's otherwise too close to tell if one is within that margin. Signs are counted likewise. A percentage is null where the mean size is within the margin. Agreement between methods doesn't show that they're right.", "quantities": [{"quantity": "formation energy from the elements at 0 K, with the Fermi level in mid-gap, in eV", "methods_and_checks": ["The guest comes from its element at 0 K, and any atom that it replaces returns to its own, so no compound limits their chemical potentials. The Fermi level is in the middle of HSE06's gap, and each method has its own lowest charge there. The elements have r²SCAN's structures and magnetic orders in each method, but for weak moments and moves worth under 0.05 eV, and any change that r²SCAN found in a larger supercell is added in each. Unless it's noted otherwise, the r²SCAN and rev-vdW-DF2 values are VASP's, shifted by our DFT code's difference from it on single points in r²SCAN. The HSE06 value comes from the same code and supercells as its levels, with no dispersion forces. The rev-vdW-DF2 value comes from single points in VASP on r²SCAN's structures and spins, at each charge within 0.5 eV of the lowest in r²SCAN. HSE06's and rev-vdW-DF2's formation energies haven't been checked against measurements."], "members": [{"member": "GaSb (F-43m)", "r²SCAN+rVV10": 0.15, "HSE06": 0.26, "rev-vdW-DF2": 0.36}, {"member": "GaAlSb2 (P-4m2)", "r²SCAN+rVV10": 0.07, "HSE06": 0.17, "rev-vdW-DF2": 0.28}, {"member": "GaAs (F-43m)", "r²SCAN": 0.32, "HSE06": 0.43, "rev-vdW-DF2": 0.53}, {"member": "Ga7AlAs8 (F-43m)", "r²SCAN": 0.3, "HSE06": 0.4, "rev-vdW-DF2": 0.5}, {"member": "Ga3AlAs4 (P-43m)", "r²SCAN": 0.28, "HSE06": 0.38, "rev-vdW-DF2": 0.49}, {"member": "GaAlAs2 (P-4m2)", "r²SCAN": 0.24, "HSE06": 0.34, "rev-vdW-DF2": 0.45}, {"member": "GaP (F-43m)", "r²SCAN": 0.53, "HSE06": 0.63, "rev-vdW-DF2": 0.7}, {"member": "Ga3AlP4 (P-43m)", "r²SCAN": 0.48, "HSE06": 0.57, "rev-vdW-DF2": 0.65}, {"member": "GaAl3P4 (P-43m)", "r²SCAN": 0.39, "HSE06": 0.47, "rev-vdW-DF2": 0.56}, {"member": "GaN (P6_3mc)", "r²SCAN": 1.52, "HSE06": 1.67, "rev-vdW-DF2": 1.67}, {"member": "Ga2O3 (C2/m)", "r²SCAN": 0.9, "HSE06": 1.11, "rev-vdW-DF2": 1.16}, {"member": "Ga2O3 (R-3c)", "r²SCAN": 1.14, "HSE06": 1.32, "rev-vdW-DF2": 1.41}, {"member": "GaAl7N8 (Cm)", "r²SCAN": 1.75, "HSE06": 1.87, "rev-vdW-DF2": 1.88}], "agreement": {"margin": 0.1, "all methods": {"on_each_member's_sign": {"agree": 12, "disagree": 0, "too_close_to_tell": 1}, "on_each_pair's_order": {"agree": 65, "disagree": 0, "too_close_to_tell": 13}}, "rev-vdW-DF2 against HSE06": {"on_each_member's_sign": {"agree": 13, "disagree": 0}, "on_each_pair's_order": {"agree": 65, "disagree": 0, "too_close_to_tell": 13}, "mean_difference": 0.0785, "mean_absolute_difference_as_percent_of_the_mean_size": 10.6, "mean_absolute_difference_in_changes_between_members_as_percent_of_their_mean_size": 6.4}, "r²SCAN against HSE06": {"on_each_member's_sign": {"agree": 11, "disagree": 0}, "on_each_pair's_order": {"agree": 44, "disagree": 0, "too_close_to_tell": 11}, "mean_difference": -0.122, "mean_absolute_difference_as_percent_of_the_mean_size": 14.6, "mean_absolute_difference_in_changes_between_members_as_percent_of_their_mean_size": 7.1}, "r²SCAN+rVV10 against HSE06": {"on_each_member's_sign": {"agree": 1, "disagree": 0, "too_close_to_tell": 1}, "on_each_pair's_order": {"agree": 0, "disagree": 0, "too_close_to_tell": 1}, "mean_difference": -0.105, "mean_absolute_difference_as_percent_of_the_mean_size": 48.8, "mean_absolute_difference_in_changes_between_members_as_percent_of_their_mean_size": null}}}]}